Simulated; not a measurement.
{"material": "amorphous SiO₂/largely crystalline HfO₂ with an oxide layer of 75% Sm and 25% Ta", "family": "dipole layers between amorphous silica and largely crystalline hafnia", "design": {"dopant": "Sm", "codopant": "Ta", "share": 25}, "added_cations_1e14_per_cm2": {"Sm": 5.44, "Ta": 1.81}, "method": "Learned potentials made this structure. NEP89 quenched the two films, and PET-MAD relaxed them, and then, with every mass set to 25 u, melted the middle of the stack at 5000 K, held it at 3200 K for 4.5 ps, cooled it to 1400 K in 9 ps and then to 100 K, and relaxed it. r²SCAN in our DFT code at 500 eV (PAW, Γ point, dipole correction) then relaxed it for up to 12 steps, towards 0.12 eV/Å. Atoms tagged 0 stayed where the potentials put them, and those tagged 2 moved as one body. The undoped stacks' and crystalline oxides' values were calculated beforehand in our DFT code, with the same PAW files. A threshold shift is the vacuum step of a blank, which is the same stack with a layer of HfO₂, less this stack's. The learned potential is poor for open 4f shells, so it melted Y in place of Sm, and only the DFT relaxation tells the two apart. There Sm is trivalent, with its 4f electrons held in the core, so their levels are left out of the gap.", "check_against_measurements": "This method missed its check: for six elements, differences between mean shifts were 0.32 V off, where 0.25 was allowed and predicting no change gives 0.44. That supports a large change's direction, and not its size. The other quantities are unchecked. No measured shift was compared for Sm.", "limits": "There is no silicon channel, gate metal or fixed charge, and the layer was put at the interface by hand. The potentials have no explicit long-range electrostatics. PET-MAD's energies favour large dipoles more than r²SCAN's do, so it probably exaggerates differences between layers. The slab's free faces can set its gap. The melt's height is fixed by an assumed volume for each oxide, which the added thickness mostly repeats.", "note": "This is one small glass. Its step scatters from glass to glass by 0.6 to 1.2 V, depending on the layer, so only the mean of many is a prediction. A state's shares are as our DFT code divides it among the atoms, and another division would give other shares.", "caution": "Some of these results are doubtful; see the notes after them.", "zero_of_the_shifts": "The blank only adds HfO₂ to HfO₂, which should shift nothing, yet its vacuum step lies 0.26 ± 0.05 V from that of the stack with no layer, for an unknown cause. So the zero of these shifts is unsure by about that much, and those from the blank were mostly more negative than the measured ones.", "threshold_shift_of_all_cells_V": {"mean": -0.351, "standard_error": 0.07, "cells": 128, "mean_from_the_stack_with_no_layer": -0.087}, "r2SCAN": {"vacuum_step_hafnia_less_silica_eV": -2.004, "slab_gap_eV": 3.533, "highest_filled_state_shares": {"Si": 0.01, "O": 0.96, "Hf": 0.02, "Sm": 0.01, "Ta": 0.0}, "lowest_empty_state_shares": {"Si": 0.01, "O": 0.4, "Hf": 0.15, "Sm": 0.02, "Ta": 0.42}, "threshold_shift_V": 0.152, "largest_force_left_eV_per_angstrom": 0.116, "dopants": {"Sm": {"effective_coordination_number": 5.14, "oxygen_bond_angstrom": 2.333, "share_of_its_oxygens_on_Si": 0.24, "share_of_its_oxygens_on_Hf": 0.6}, "Ta": {"effective_coordination_number": 4.77, "oxygen_bond_angstrom": 1.935, "share_of_its_oxygens_on_Si": 0.1, "share_of_its_oxygens_on_Hf": 0.6}}, "Si_O_Si_bridges": 45, "oxygens_on_one_Si": 6, "O_O_bonds": 0}, "structure_from_the_learned_potentials": {"cell_angstrom": [10.5, 10.5, 29.0], "elements": "Si Si Si O O O O O Si O O O O O O O O O Si O Si O O O Si O O O O O Si O Si O O Si Si O Si Si Si O O O Si O O O Si O O Si O Si Si O O O O O O O O Si O O O Si Si O Si Si Hf O O Hf Hf O Hf O O O O O O Hf O Hf O Hf Hf O O Hf Hf O O O O Hf O O Hf O O O O Hf Hf Hf O Hf O O O O O Hf O O O O O Hf O Hf Hf O Hf O O O Hf O Hf O O O O O Hf O O O Sm O O O Sm Ta O O O O Ta O Sm O O O Sm Sm O Sm O O", "tags": "1010001100100101101101001010101101011000111101100110110100011001010110001221222122211212222212121222111211211122111121211121212211112222212111211111111111111111111111", "positions_angstrom": [[4.842, 8.467, 11.291], [5.356, 6.507, 5.768], [5.507, 1.737, 9.118], [4.18, 5.397, 5.607], [1.628, 4.806, 5.536], [1.114, 8.47, 7.702], [5.003, 2.84, 10.161], [4.348, 3.706, 12.403], [8.049, 5.33, 5.98], [6.78, 2.412, 8.433], [10.12, 1.936, 12.938], [6.089, 2.103, 5.916], [2.906, 4.525, 7.831], [2.964, 1.47, 12.246], [0.042, 10.028, 5.903], [8.589, 2.985, 11.109], [6.385, 4.99, 11.609], [6.75, 5.894, 5.175], [3.045, 5.568, 9.092], [3.684, 9.624, 11.062], [1.043, 8.726, 6.11], [5.314, 8.011, 9.777], [2.514, 9.02, 5.551], [9.442, 9.755, 8.236], [0.582, 1.599, 9.456], [4.476, 9.098, 7.454], [5.398, 4.02, 17.933], [7.927, 3.803, 6.488], [1.457, 9.943, 12.358], [8.487, 1.21, 6.685], [9.647, 4.005, 10.463], [1.965, 0.895, 9.964], [0.017, 8.71, 8.86], [10.238, 5.023, 11.58], [3.513, 2.834, 5.894], [2.5, 0.192, 11.358], [9.19, 1.58, 11.691], [0.571, 7.324, 5.45], [4.574, 1.642, 6.267], [4.758, 7.742, 8.288], [4.298, 2.158, 12.82], [9.943, 0.912, 10.397], [6.061, 0.492, 9.998], [5.592, 1.286, 12.477], [0.358, 5.767, 5.888], [0.418, 3.183, 9.802], [0.615, 8.986, 10.303], [5.62, 6.753, 7.351], [9.351, 6.058, 8.414], [1.791, 5.634, 10.13], [8.885, 4.858, 9.35], [4.083, 9.208, 5.873], [4.284, 5.222, 10.05], [1.237, 5.655, 11.657], [9.804, 0.37, 7.107], [9.638, 7.39, 9.217], [4.896, 7.964, 5.149], [0.142, 5.61, 7.509], [4.504, 1.344, 7.872], [7.98, 0.569, 12.024], [4.551, 7.327, 12.372], [0.369, 1.413, 7.812], [4.37, 0.25, 5.45], [5.11, 4.238, 11.032], [9.456, 5.36, 5.153], [1.195, 7.247, 12.164], [3.315, 7.041, 8.454], [0.461, 8.735, 11.912], [6.466, 0.287, 11.565], [8.207, 6.273, 7.3], [3.06, 4.377, 6.208], [7.349, 2.369, 6.897], [8.303, 10.289, 19.71], [9.874, 5.215, 23.795], [6.378, 8.022, 23.85], [9.872, 7.613, 18.346], [1.128, 9.173, 23.419], [9.876, 10.465, 23.796], [8.125, 3.922, 23.424], [8.256, 5.867, 14.396], [1.126, 7.703, 22.029], [1.125, 5.179, 21.837], [2.875, 5.215, 23.79], [8.317, 3.431, 18.541], [3.052, 6.531, 16.114], [2.876, 1.34, 22.32], [2.792, 9.206, 19.817], [8.128, 9.172, 23.424], [6.373, 2.772, 23.851], [6.375, 1.336, 22.326], [1.126, 3.923, 23.419], [8.124, 2.452, 22.037], [3.04, 4.009, 19.703], [2.877, 6.589, 22.321], [7.986, 5.055, 19.706], [4.634, 10.428, 21.838], [4.736, 6.344, 17.998], [2.877, 8.025, 23.846], [4.632, 5.18, 21.839], [4.626, 3.923, 23.421], [1.098, 6.458, 18.245], [2.972, 6.418, 20.156], [1.046, 10.209, 19.69], [8.127, 7.702, 22.035], [5.447, 5.224, 15.04], [1.164, 8.891, 14.97], [8.125, 5.176, 21.84], [4.28, 4.991, 16.475], [9.246, 5.44, 15.926], [2.458, 2.477, 18.648], [4.629, 7.704, 22.032], [9.874, 1.337, 22.323], [9.737, 7.435, 16.313], [6.394, 0.823, 20.078], [2.656, 1.186, 20.217], [6.452, 6.353, 20.138], [8.125, 10.427, 21.841], [6.469, 2.345, 18.504], [6.376, 5.213, 23.798], [9.994, 8.964, 19.975], [6.359, 3.726, 20.138], [9.878, 1.056, 20.13], [1.124, 10.428, 21.837], [9.719, 2.181, 17.665], [9.879, 8.025, 23.847], [4.442, 10.381, 19.699], [4.63, 9.173, 23.421], [1.124, 2.452, 22.03], [1.283, 5.22, 19.736], [1.046, 1.077, 18.021], [3.178, 3.136, 16.77], [5.071, 9.031, 18.465], [6.378, 6.587, 22.324], [4.627, 2.454, 22.031], [9.875, 6.588, 22.322], [6.377, 10.463, 23.8], [2.878, 10.466, 23.789], [0.533, 5.244, 15.131], [2.874, 2.775, 23.845], [6.168, 9.239, 11.906], [4.837, 5.101, 19.688], [8.298, 6.069, 17.9], [9.876, 2.775, 23.848], [9.835, 0.199, 16.132], [2.989, 7.77, 18.134], [9.629, 8.697, 12.773], [8.094, 1.017, 18.114], [0.65, 3.534, 18.718], [6.314, 6.25, 13.364], [4.118, 1.487, 16.198], [5.91, 1.675, 16.54], [1.66, 1.457, 15.314], [9.621, 3.286, 16.054], [4.186, 2.076, 14.436], [1.183, 10.319, 16.136], [4.352, 1.506, 18.439], [0.741, 3.15, 14.236], [1.918, 4.948, 12.932], [6.977, 8.262, 15.384], [9.821, 6.093, 20.108], [1.818, 6.781, 14.399], [8.946, 8.893, 14.844], [8.085, 8.75, 18.445], [6.524, 7.727, 17.378], [0.99, 9.059, 17.846], [3.289, 10.316, 16.562]]}, "structure_after_r2SCAN": {"cell_angstrom": [10.5, 10.5, 29.0], "elements": "Si Si Si O O O O O Si O O O O O O O O O Si O Si O O O Si O O O O O Si O Si O O Si Si O Si Si Si O O O Si O O O Si O O Si O Si Si O O O O O O O O Si O O O Si Si O Si Si Hf O O Hf Hf O Hf O O O O O O Hf O Hf O Hf Hf O O Hf Hf O O O O Hf O O Hf O O O O Hf Hf Hf O Hf O O O O O Hf O O O O O Hf O Hf Hf O Hf O O O Hf O Hf O O O O O Hf O O O Sm O O O Sm Ta O O O O Ta O Sm O O O Sm Sm O Sm O O", "tags": "1010001100100101101101001010101101011000111101100110110100011001010110001221222122211212222212121222111211211122111121211121212211112222212111211111111111111111111111", "positions_angstrom": [[4.752, 8.54, 11.265], [5.356, 6.507, 5.768], [5.505, 1.758, 9.117], [4.18, 5.397, 5.607], [1.628, 4.806, 5.536], [1.114, 8.47, 7.702], [5.055, 2.896, 10.157], [4.523, 3.76, 12.405], [8.049, 5.33, 5.98], [6.78, 2.412, 8.433], [10.163, 1.855, 12.92], [6.089, 2.103, 5.916], [2.906, 4.525, 7.831], [2.999, 1.576, 12.274], [0.042, 10.028, 5.903], [8.572, 2.975, 11.149], [6.393, 5.212, 11.459], [6.75, 5.894, 5.175], [2.985, 5.581, 9.064], [3.73, 9.791, 10.981], [1.043, 8.726, 6.11], [5.261, 7.999, 9.802], [2.514, 9.02, 5.551], [9.442, 9.755, 8.236], [0.56, 1.632, 9.439], [4.476, 9.098, 7.454], [5.66, 4.081, 17.731], [7.927, 3.803, 6.488], [1.53, 9.958, 12.312], [8.487, 1.21, 6.685], [9.61, 4.003, 10.479], [1.969, 1.026, 9.987], [0.017, 8.71, 8.86], [10.264, 4.951, 11.63], [3.513, 2.834, 5.894], [2.528, 0.314, 11.348], [9.197, 1.56, 11.685], [0.571, 7.324, 5.45], [4.574, 1.642, 6.267], [4.758, 7.742, 8.288], [4.404, 2.214, 12.777], [9.924, 0.92, 10.367], [6.084, 0.492, 9.97], [5.598, 1.221, 12.428], [0.358, 5.767, 5.888], [0.363, 3.206, 9.777], [0.708, 9.089, 10.218], [5.62, 6.753, 7.351], [9.351, 6.058, 8.414], [1.629, 5.692, 9.955], [8.864, 4.896, 9.393], [4.083, 9.208, 5.873], [4.135, 5.23, 10.116], [1.214, 5.69, 11.516], [9.804, 0.37, 7.107], [9.657, 7.388, 9.241], [4.896, 7.964, 5.149], [0.142, 5.61, 7.509], [4.504, 1.344, 7.872], [7.988, 0.536, 12.025], [4.28, 7.527, 12.426], [0.369, 1.413, 7.812], [4.37, 0.25, 5.45], [5.151, 4.339, 10.997], [9.456, 5.36, 5.153], [1.105, 7.276, 11.999], [3.315, 7.041, 8.454], [0.492, 8.804, 11.793], [6.485, 0.243, 11.522], [8.207, 6.273, 7.3], [3.06, 4.377, 6.208], [7.349, 2.369, 6.897], [8.485, 10.37, 19.503], [10.065, 5.287, 23.59], [6.568, 8.094, 23.646], [10.009, 7.736, 18.166], [1.318, 9.245, 23.215], [10.067, 10.537, 23.591], [8.315, 3.995, 23.219], [8.524, 5.829, 14.197], [1.317, 7.775, 21.824], [1.315, 5.251, 21.632], [3.065, 5.288, 23.586], [8.515, 3.49, 18.35], [3.268, 6.528, 15.927], [3.067, 1.412, 22.116], [2.977, 9.326, 19.619], [8.318, 9.244, 23.219], [6.563, 2.845, 23.646], [6.566, 1.408, 22.121], [1.316, 3.995, 23.214], [8.314, 2.524, 21.833], [3.238, 4.134, 19.529], [3.067, 6.662, 22.116], [8.192, 5.124, 19.503], [4.825, 10.501, 21.633], [4.932, 6.377, 17.826], [3.067, 8.098, 23.641], [4.822, 5.252, 21.634], [4.817, 3.995, 23.216], [1.192, 6.518, 17.978], [3.112, 6.536, 19.946], [1.233, 10.321, 19.498], [8.317, 7.774, 21.83], [5.85, 5.724, 15.092], [1.306, 9.011, 14.816], [8.316, 5.248, 21.636], [4.557, 5.073, 16.291], [9.632, 5.646, 15.689], [2.665, 2.6, 18.496], [4.819, 7.776, 21.828], [10.064, 1.409, 22.119], [9.679, 7.698, 16.151], [6.592, 0.901, 19.874], [2.856, 1.292, 20.036], [6.649, 6.404, 19.95], [8.316, 10.499, 21.636], [6.703, 2.401, 18.302], [6.566, 5.285, 23.593], [10.17, 9.069, 19.788], [6.554, 3.776, 19.95], [10.075, 1.159, 19.927], [1.315, 10.501, 21.632], [9.962, 2.29, 17.474], [10.07, 8.097, 23.642], [4.654, 10.427, 19.486], [4.82, 9.245, 23.217], [1.314, 2.524, 21.825], [1.452, 5.344, 19.523], [1.295, 1.19, 17.844], [3.413, 3.213, 16.643], [5.296, 9.088, 18.26], [6.568, 6.659, 22.12], [4.817, 2.526, 21.827], [10.066, 6.66, 22.118], [6.567, 10.535, 23.595], [3.068, 10.538, 23.585], [0.838, 5.554, 14.8], [3.064, 2.848, 23.64], [6.161, 9.185, 11.87], [5.054, 5.147, 19.497], [8.539, 6.121, 17.731], [10.067, 2.847, 23.644], [10.09, 0.513, 15.994], [3.17, 7.867, 17.88], [9.606, 8.824, 12.544], [8.324, 1.09, 17.913], [0.851, 3.628, 18.57], [6.694, 6.638, 13.242], [4.303, 1.514, 16.1], [6.12, 1.658, 16.374], [1.981, 1.532, 15.151], [9.994, 3.51, 15.93], [4.417, 2.234, 14.384], [1.408, 10.436, 15.985], [4.522, 1.553, 18.241], [0.965, 3.284, 14.01], [2.136, 5.02, 12.63], [7.112, 8.423, 14.922], [10.009, 6.197, 19.94], [2.426, 7.029, 13.967], [9.091, 9.324, 14.625], [8.211, 8.823, 18.28], [6.764, 7.705, 16.985], [1.112, 9.183, 17.663], [3.472, 10.302, 16.41]]}, "notes_on_the_results": {"known_limit": "Where our DFT code holds a lanthanide's 4f shell in the core, it uses pslibrary's PAW files with an added f projector. That projector was set by agreement with VASP, so a repeat in VASP isn't wholly independent. "}, "run_times": ["melt and quench of 2 cells with the learned potential PET-MAD, 64 runs (166 atoms): 3,091 to 5,809 s each on 4 vCPUs (AMD EPYC, Intel Xeon).", "r²SCAN relaxation in our DFT code, 128 runs (166 atoms): 147 to 1,119 s each on 16 vCPUs (AMD EPYC, Intel Xeon).", "HSE06 single point in our DFT code, 4 runs (166 atoms): 480 to 665 s each on 16 vCPUs (AMD EPYC)."]}